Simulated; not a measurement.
{"material": "amorphous Hf₀.₅Y₀.₅O₁.₀₇N₀.₄₆ on GaN", "family": "amorphous insulators on GaN and silicon carbide", "design": {"channel": "GaN", "host": "Y", "guest": "Hf", "share": 0.5, "nitrogen": 0.3}, "what": "one periodic stack of amorphous Hf₀.₅Y₀.₅O₁.₀₇N₀.₄₆ and GaN(0001), with two interfaces", "formula": "Ga120Hf21Y21H18N141O51", "method": "Quenched from the melt with the learned potential PET-MAD, and partly relaxed in r²SCAN with the channel's inner planes held. The barriers use this stack's line-up, HSE06 edges for the channel, and dielectric-dependent PBE0 edges for the vibrating glass. The channel is two mirrored halves, whose backs are capped with hydrogen and face each other across a gap.", "check_against_measurements": {"summary": "Barriers for holes were compared with 18 photoemission values from three groups, mostly of simple oxides on GaN. A change of insulator within one group's values was 0.63 eV off, against 1.03 eV for predicting no change, but among the metal oxides alone it was hardly better than predicting no change. Barriers for electrons failed the same check (1.6 eV off, no better than no change), and oxynitrides, the interface's own dipole and the other properties are unchecked.", "properties": {"barrier for holes": {"bar": "missed, with an error in a change of 0.63 eV, where 0.5 was allowed and predicting no change gives 1.03", "least_change_taken_as_resolved": "0.65 eV"}}, "failed": {"barrier for electrons": "an error in a change of 1.63 eV, against a bar of 0.50 and 1.60 for predicting no change"}}, "known_limit": "Against 12 measured cases on GaN and SiC, ten of this method's conduction edges were within about 0.8 eV, as often high as low. MgO's was about 3 eV too low, and that of an oxide of Al and Ti 1.5 eV too high. So a change in the barrier for electrons between insulators was no better than predicting none.", "caveats": ["By our own rule, a cell is partly crystallised if its cations' strongest Bragg peak is over half a perfect crystal's. Glassy ones have 0.15 to 0.4 of it, and some lie between.", "The hybrid's gaps of these glasses can miss those of real films by about 2 eV either way. Silica's is 9.9 eV against a measured 8.9 (Afanas'ev and Stesmans, 2000), and MgO's barriers on GaN are 2.3 eV for holes and 0.1 for electrons, against a measured 1.2 and 2.8 (Supardan and colleagues, 2019)."], "against_photoemission": "This very pair wasn't compared. In the check's HfO₂ on GaN, the barrier for holes is 0.31 eV above the median of 2 series of measurements (whose values span 1.3 eV). Nitrogen moves the valence edge, and this design may miss by another amount.", "quench_ps": 13.8, "partly_crystallised": false, "strongest_bragg_peak_of_the_cations": 0.404, "barriers_ev": {"electrons": 1.919, "holes": -0.9}, "r2scan_gap_at_one_k_point_ev": 1.132, "largest_force_left_ev_angstrom": 0.095, "structure_from_learned_potential": {"lattice_angstrom": [[9.567, 5.524, 0.0], [-9.567, 5.524, 0.0], [0.0, 0.0, 46.172]], "sites_fractional": [["Ga", 0.9972, 0.4976, 0.5998], ["Ga", 0.162, 0.8359, 0.605], ["Ga", 0.9901, 0.994, 0.6072], ["Ga", 0.1693, 0.336, 0.6108], ["Ga", 0.327, 0.6653, 0.605], ["Ga", 0.3335, 0.1717, 0.6104], ["Ga", 0.5091, 0.5189, 0.6064], ["Ga", 0.6468, 0.8119, 0.6049], ["Ga", 0.5017, 0.0009, 0.6079], ["Ga", 0.6607, 0.3277, 0.6138], ["Ga", 0.833, 0.6641, 0.6089], ["Ga", 0.8318, 0.166, 0.6077], ["N", 0.1609, 0.6679, 0.5919], ["N", 0.3339, 0.0051, 0.5945], ["N", 0.1622, 0.1655, 0.5959], ["N", 0.3319, 0.499, 0.5938], ["N", 0.4932, 0.8313, 0.5922], ["N", 0.4994, 0.3402, 0.5971], ["N", 0.6764, 0.6668, 0.5903], ["N", 0.8203, 0.9911, 0.5952], ["N", 0.6663, 0.1686, 0.5942], ["N", 0.8275, 0.4938, 0.5951], ["N", 0.9948, 0.8309, 0.593], ["N", 0.0028, 0.332, 0.5941], ["Ga", 0.1673, 0.6682, 0.5496], ["Ga", 0.3344, 0.0018, 0.5517], ["Ga", 0.1669, 0.1668, 0.5525], ["Ga", 0.3329, 0.4989, 0.5513], ["Ga", 0.4997, 0.834, 0.5504], ["Ga", 0.5004, 0.334, 0.5529], ["Ga", 0.6681, 0.6665, 0.5495], ["Ga", 0.8315, 0.9986, 0.5517], ["Ga", 0.6666, 0.1677, 0.5521], ["Ga", 0.8296, 0.4989, 0.5515], ["Ga", 0.9984, 0.8325, 0.551], ["Ga", 0.0009, 0.3313, 0.5508], ["N", 0.0, 0.5, 0.5376], ["N", 0.1667, 0.8333, 0.5376], ["N", 0.0, 0.0, 0.5376], ["N", 0.1667, 0.3333, 0.5376], ["N", 0.3333, 0.6667, 0.5376], ["N", 0.3333, 0.1667, 0.5376], ["N", 0.5, 0.5, 0.5376], ["N", 0.6667, 0.8333, 0.5376], ["N", 0.5, 0.0, 0.5376], ["N", 0.6667, 0.3333, 0.5376], ["N", 0.8333, 0.6667, 0.5376], ["N", 0.8333, 0.1667, 0.5376], ["Ga", 0.0, 0.5, 0.4952], ["Ga", 0.1667, 0.8333, 0.4952], ["Ga", 0.0, 0.0, 0.4952], ["Ga", 0.1667, 0.3333, 0.4952], ["Ga", 0.3333, 0.6667, 0.4952], ["Ga", 0.3333, 0.1667, 0.4952], ["Ga", 0.5, 0.5, 0.4952], ["Ga", 0.6667, 0.8333, 0.4952], ["Ga", 0.5, 0.0, 0.4952], ["Ga", 0.6667, 0.3333, 0.4952], ["Ga", 0.8333, 0.6667, 0.4952], ["Ga", 0.8333, 0.1667, 0.4952], ["N", 0.1667, 0.6667, 0.4813], ["N", 0.3333, 1.0, 0.4813], ["N", 0.1667, 0.1667, 0.4813], ["N", 0.3333, 0.5, 0.4813], ["N", 0.5, 0.8333, 0.4813], ["N", 0.5, 0.3333, 0.4813], ["N", 0.6667, 0.6667, 0.4813], ["N", 0.8333, 1.0, 0.4813], ["N", 0.6667, 0.1667, 0.4813], ["N", 0.8333, 0.5, 0.4813], ["N", 0.0, 0.8333, 0.4813], ["N", 1.0, 0.3333, 0.4813], ["Ga", 0.1667, 0.6667, 0.4389], ["Ga", 0.3333, 1.0, 0.4389], ["Ga", 0.1667, 0.1667, 0.4389], ["Ga", 0.3333, 0.5, 0.4389], ["Ga", 0.5, 0.8333, 0.4389], ["Ga", 0.5, 0.3333, 0.4389], ["Ga", 0.6667, 0.6667, 0.4389], ["Ga", 0.8333, 1.0, 0.4389], ["Ga", 0.6667, 0.1667, 0.4389], ["Ga", 0.8333, 0.5, 0.4389], ["Ga", 0.0, 0.8333, 0.4389], ["Ga", 1.0, 0.3333, 0.4389], ["N", 0.0, 0.5, 0.4251], ["N", 0.1667, 0.8333, 0.4251], ["N", 0.0, 0.0, 0.4251], ["N", 0.1667, 0.3333, 0.4251], ["N", 0.3333, 0.6667, 0.4251], ["N", 0.3333, 0.1667, 0.4251], ["N", 0.5, 0.5, 0.4251], ["N", 0.6667, 0.8333, 0.4251], ["N", 0.5, 0.0, 0.4251], ["N", 0.6667, 0.3333, 0.4251], ["N", 0.8333, 0.6667, 0.4251], ["N", 0.8333, 0.1667, 0.4251], ["Ga", 0.0, 0.5, 0.3827], ["Ga", 0.1667, 0.8333, 0.3827], ["Ga", 0.0, 0.0, 0.3827], ["Ga", 0.1667, 0.3333, 0.3827], ["Ga", 0.3333, 0.6667, 0.3827], ["Ga", 0.3333, 0.1667, 0.3827], ["Ga", 0.5, 0.5, 0.3827], ["Ga", 0.6667, 0.8333, 0.3827], ["Ga", 0.5, 0.0, 0.3827], ["Ga", 0.6667, 0.3333, 0.3827], ["Ga", 0.8333, 0.6667, 0.3827], ["Ga", 0.8333, 0.1667, 0.3827], ["N", 0.1667, 0.6667, 0.3688], ["N", 0.3333, 1.0, 0.3688], ["N", 0.1667, 0.1667, 0.3688], ["N", 0.3333, 0.5, 0.3688], ["N", 0.5, 0.8333, 0.3688], ["N", 0.5, 0.3333, 0.3688], ["N", 0.6667, 0.6667, 0.3688], ["N", 0.8333, 1.0, 0.3688], ["N", 0.6667, 0.1667, 0.3688], ["N", 0.8333, 0.5, 0.3688], ["N", 0.0, 0.8333, 0.3688], ["N", 1.0, 0.3333, 0.3688], ["H", 0.3333, 1.0, 0.3467], ["H", 0.1667, 0.1667, 0.3467], ["H", 0.3333, 0.5, 0.3467], ["H", 0.5, 0.8333, 0.3467], ["H", 0.6667, 0.6667, 0.3467], ["H", 0.6667, 0.1667, 0.3467], ["H", 0.8333, 0.5, 0.3467], ["H", 0.0, 0.8333, 0.3467], ["H", 1.0, 0.3333, 0.3467], ["Ga", 0.9963, 0.4979, 0.9994], ["Ga", 0.1657, 0.8292, 0.0094], ["Ga", 0.9998, 0.9988, 0.9998], ["Ga", 0.167, 0.3355, 0.0012], ["Ga", 0.338, 0.6673, 0.0006], ["Ga", 0.3261, 0.1571, 0.0002], ["Ga", 0.5002, 0.4987, 0.0082], ["Ga", 0.6704, 0.8353, 0.9966], ["Ga", 0.4984, 0.9924, 0.9985], ["Ga", 0.6611, 0.3318, 0.9995], ["Ga", 0.8342, 0.6669, 0.9987], ["Ga", 0.8406, 0.1677, 0.9982], ["N", 0.1683, 0.663, 0.0147], ["N", 0.3352, 0.9961, 0.0149], ["N", 0.1651, 0.1659, 0.014], ["N", 0.3339, 0.4999, 0.0152], ["N", 0.5044, 0.8316, 0.0136], ["N", 0.4927, 0.3268, 0.0144], ["N", 0.668, 0.6676, 0.0132], ["N", 0.8332, 0.9981, 0.0133], ["N", 0.6668, 0.1646, 0.0112], ["N", 0.8291, 0.499, 0.0136], ["N", 0.9993, 0.8323, 0.0143], ["N", 0.9994, 0.3341, 0.0144], ["Ga", 0.1667, 0.6637, 0.0575], ["Ga", 0.3361, 0.0015, 0.0575], ["Ga", 0.1662, 0.1665, 0.0563], ["Ga", 0.3317, 0.4997, 0.0577], ["Ga", 0.5015, 0.8336, 0.0558], ["Ga", 0.4995, 0.331, 0.0573], ["Ga", 0.6689, 0.6696, 0.0566], ["Ga", 0.8328, 0.0001, 0.0557], ["Ga", 0.6675, 0.1663, 0.0551], ["Ga", 0.833, 0.4999, 0.0558], ["Ga", 0.9979, 0.8336, 0.0574], ["Ga", 0.999, 0.3328, 0.0563], ["N", 0.0, 0.5, 0.0701], ["N", 0.1667, 0.8333, 0.0701], ["N", 0.0, 0.0, 0.0701], ["N", 0.1667, 0.3333, 0.0701], ["N", 0.3333, 0.6667, 0.0701], ["N", 0.3333, 0.1667, 0.0701], ["N", 0.5, 0.5, 0.0701], ["N", 0.6667, 0.8333, 0.0701], ["N", 0.5, 0.0, 0.0701], ["N", 0.6667, 0.3333, 0.0701], ["N", 0.8333, 0.6667, 0.0701], ["N", 0.8333, 0.1667, 0.0701], ["Ga", 0.0, 0.5, 0.1125], ["Ga", 0.1667, 0.8333, 0.1125], ["Ga", 0.0, 0.0, 0.1125], ["Ga", 0.1667, 0.3333, 0.1125], ["Ga", 0.3333, 0.6667, 0.1125], ["Ga", 0.3333, 0.1667, 0.1125], ["Ga", 0.5, 0.5, 0.1125], ["Ga", 0.6667, 0.8333, 0.1125], ["Ga", 0.5, 0.0, 0.1125], ["Ga", 0.6667, 0.3333, 0.1125], ["Ga", 0.8333, 0.6667, 0.1125], ["Ga", 0.8333, 0.1667, 0.1125], ["N", 0.1667, 0.6667, 0.1264], ["N", 0.3333, 1.0, 0.1264], ["N", 0.1667, 0.1667, 0.1264], ["N", 0.3333, 0.5, 0.1264], ["N", 0.5, 0.8333, 0.1264], ["N", 0.5, 0.3333, 0.1264], ["N", 0.6667, 0.6667, 0.1264], ["N", 0.8333, 1.0, 0.1264], ["N", 0.6667, 0.1667, 0.1264], ["N", 0.8333, 0.5, 0.1264], ["N", 0.0, 0.8333, 0.1264], ["N", 1.0, 0.3333, 0.1264], ["Ga", 0.1667, 0.6667, 0.1688], ["Ga", 0.3333, 1.0, 0.1688], ["Ga", 0.1667, 0.1667, 0.1688], ["Ga", 0.3333, 0.5, 0.1688], ["Ga", 0.5, 0.8333, 0.1688], ["Ga", 0.5, 0.3333, 0.1688], ["Ga", 0.6667, 0.6667, 0.1688], ["Ga", 0.8333, 1.0, 0.1688], ["Ga", 0.6667, 0.1667, 0.1688], ["Ga", 0.8333, 0.5, 0.1688], ["Ga", 0.0, 0.8333, 0.1688], ["Ga", 1.0, 0.3333, 0.1688], ["N", 0.0, 0.5, 0.1826], ["N", 0.1667, 0.8333, 0.1826], ["N", 0.0, 0.0, 0.1826], ["N", 0.1667, 0.3333, 0.1826], ["N", 0.3333, 0.6667, 0.1826], ["N", 0.3333, 0.1667, 0.1826], ["N", 0.5, 0.5, 0.1826], ["N", 0.6667, 0.8333, 0.1826], ["N", 0.5, 0.0, 0.1826], ["N", 0.6667, 0.3333, 0.1826], ["N", 0.8333, 0.6667, 0.1826], ["N", 0.8333, 0.1667, 0.1826], ["Ga", 0.0, 0.5, 0.225], ["Ga", 0.1667, 0.8333, 0.225], ["Ga", 0.0, 0.0, 0.225], ["Ga", 0.1667, 0.3333, 0.225], ["Ga", 0.3333, 0.6667, 0.225], ["Ga", 0.3333, 0.1667, 0.225], ["Ga", 0.5, 0.5, 0.225], ["Ga", 0.6667, 0.8333, 0.225], ["Ga", 0.5, 0.0, 0.225], ["Ga", 0.6667, 0.3333, 0.225], ["Ga", 0.8333, 0.6667, 0.225], ["Ga", 0.8333, 0.1667, 0.225], ["N", 0.1667, 0.6667, 0.2389], ["N", 0.3333, 1.0, 0.2389], ["N", 0.1667, 0.1667, 0.2389], ["N", 0.3333, 0.5, 0.2389], ["N", 0.5, 0.8333, 0.2389], ["N", 0.5, 0.3333, 0.2389], ["N", 0.6667, 0.6667, 0.2389], ["N", 0.8333, 1.0, 0.2389], ["N", 0.6667, 0.1667, 0.2389], ["N", 0.8333, 0.5, 0.2389], ["N", 0.0, 0.8333, 0.2389], ["N", 1.0, 0.3333, 0.2389], ["H", 0.3333, 1.0, 0.261], ["H", 0.1667, 0.1667, 0.261], ["H", 0.3333, 0.5, 0.261], ["H", 0.5, 0.8333, 0.261], ["H", 0.6667, 0.6667, 0.261], ["H", 0.6667, 0.1667, 0.261], ["H", 0.8333, 0.5, 0.261], ["H", 0.0, 0.8333, 0.261], ["H", 1.0, 0.3333, 0.261], ["N", 0.5076, 0.98, 0.6485], ["Y", 0.5107, 0.7158, 0.9271], ["Hf", 0.4684, 0.2279, 0.6939], ["O", 0.9359, 0.0294, 0.9071], ["Y", 0.8175, 0.4898, 0.9357], ["O", 0.0849, 0.8912, 0.9106], ["O", 0.8822, 0.2671, 0.7904], ["Hf", 0.2794, 0.9394, 0.8255], ["O", 0.6272, 0.2077, 0.7071], ["O", 0.6816, 0.8346, 0.9568], ["Y", 0.4451, 0.2902, 0.9319], ["O", 0.1889, 0.3608, 0.6508], ["N", 0.0794, 0.8659, 0.8452], ["O", 0.8378, 0.743, 0.7071], ["Y", 0.4221, 0.8039, 0.783], ["O", 0.9423, 0.9815, 0.8054], ["O", 0.2467, 0.2709, 0.8486], ["O", 0.0906, 0.0969, 0.6978], ["O", 0.4722, 0.5054, 0.9233], ["Hf", 0.9497, 0.6946, 0.753], ["Hf", 0.1366, 0.1448, 0.7421], ["O", 0.7863, 0.5221, 0.7327], ["N", 0.3551, 0.5789, 0.8031], ["N", 0.7407, 0.2867, 0.8429], ["Y", 0.1347, 0.5627, 0.7222], ["O", 0.3114, 0.6419, 0.7498], ["Hf", 0.2967, 0.6267, 0.8413], ["O", 0.2225, 0.2084, 0.9123], ["O", 0.1709, 0.3526, 0.9616], ["Y", 0.0269, 0.2529, 0.6837], ["O", 0.1025, 0.3748, 0.9082], ["Y", 0.5802, 0.6162, 0.8018], ["N", 0.1822, 0.37, 0.7232], ["N", 0.7888, 0.7359, 0.7718], ["Hf", 0.6797, 0.1287, 0.6705], ["N", 0.5339, 0.3712, 0.8779], ["Hf", 0.1606, 0.5333, 0.9384], ["O", 0.4791, 0.9609, 0.959], ["O", 0.3412, 0.7258, 0.6957], ["Y", 0.6716, 0.096, 0.9321], ["O", 0.8564, 0.1855, 0.6474], ["O", 0.3425, 0.0788, 0.8616], ["N", 0.4161, 0.1307, 0.806], ["Hf", 0.3229, 0.8407, 0.6647], ["O", 0.6318, 0.3479, 0.9607], ["Hf", 0.4538, 0.2722, 0.7736], ["O", 0.0861, 0.9404, 0.7515], ["Y", 0.7821, 0.493, 0.6814], ["N", 0.2336, 0.2638, 0.7787], ["Y", 0.309, 0.4104, 0.8875], ["Y", 0.1032, 0.06, 0.8737], ["Hf", 0.2718, 0.9428, 0.7411], ["O", 0.8106, 0.6501, 0.6483], ["O", 0.5285, 0.4097, 0.81], ["O", 0.3172, 0.1647, 0.6523], ["Y", 0.6194, 0.8708, 0.855], ["O", 0.6249, 0.0211, 0.8867], ["O", 0.4748, 0.1204, 0.9151], ["Hf", 0.4197, 0.2664, 0.8405], ["O", 0.6426, 0.2821, 0.7708], ["O", 0.6013, 0.7869, 0.7529], ["Hf", 0.7906, 0.9277, 0.7733], ["O", 0.8428, 0.6889, 0.9593], ["O", 0.9318, 0.394, 0.6981], ["N", 0.7726, 0.3023, 0.9068], ["N", 0.0772, 0.5198, 0.8489], ["N", 0.356, 0.1664, 0.7344], ["Hf", 0.0465, 0.1743, 0.9374], ["Hf", 0.8789, 0.8303, 0.9263], ["O", 0.2877, 0.6623, 0.6435], ["Y", 0.3807, 0.5617, 0.6712], ["O", 0.2978, 0.9783, 0.6928], ["O", 0.9747, 0.9688, 0.6471], ["N", 0.8405, 0.6412, 0.8997], ["Y", 0.76, 0.811, 0.6721], ["O", 0.9577, 0.6667, 0.7972], ["Hf", 0.1481, 0.004, 0.6691], ["O", 0.498, 0.4849, 0.7578], ["Hf", 0.6588, 0.6005, 0.8791], ["O", 0.1558, 0.8417, 0.6457], ["Hf", 0.6133, 0.2203, 0.8791], ["N", 0.3829, 0.8345, 0.835], ["O", 0.562, 0.4315, 0.6987], ["Hf", 0.3057, 0.4622, 0.7611], ["N", 0.6504, 0.3025, 0.6541], ["Y", 0.9287, 0.4665, 0.8106], ["O", 0.3126, 0.1172, 0.9616], ["O", 0.2534, 0.8643, 0.7828], ["Hf", 0.6567, 0.6238, 0.7301], ["Hf", 0.9102, 0.7963, 0.818], ["O", 0.5521, 0.6683, 0.6373], ["O", 0.94, 0.1, 0.7539], ["Y", 0.2952, 0.9442, 0.9329], ["Y", 0.0544, 0.7126, 0.881], ["O", 0.2097, 0.7105, 0.9142], ["O", 0.7002, 0.7821, 0.9009], ["N", 0.6561, 0.9349, 0.8047], ["N", 0.4438, 0.6344, 0.871], ["Y", 0.9335, 0.31, 0.8728], ["O", 0.34, 0.6485, 0.961], ["N", 0.7278, 0.7056, 0.8409], ["O", 0.456, 0.9373, 0.7423], ["N", 0.5646, 0.6813, 0.699], ["Y", 0.6514, 0.1461, 0.8055], ["Y", 0.8104, 0.3237, 0.7421], ["O", 0.1152, 0.7514, 0.7247], ["O", 0.9897, 0.5176, 0.7593], ["O", 0.867, 0.1659, 0.958], ["O", 0.0033, 0.9988, 0.9599], ["Y", 0.0398, 0.2056, 0.8078], ["Hf", 0.5387, 0.8404, 0.7167], ["N", 0.7095, 0.989, 0.6957], ["O", 0.9752, 0.1585, 0.853], ["N", 0.0033, 0.5187, 0.9596]]}, "structure_after_r2scan": {"lattice_angstrom": [[9.567, 5.524, 0.0], [-9.567, 5.524, 0.0], [0.0, 0.0, 46.172]], "sites_fractional": [["Ga", 0.9995, 0.4989, 0.6004], ["Ga", 0.1642, 0.837, 0.6057], ["Ga", 0.9937, 0.9961, 0.6075], ["Ga", 0.1726, 0.3379, 0.6103], ["Ga", 0.3297, 0.6659, 0.6064], ["Ga", 0.3352, 0.173, 0.6102], ["Ga", 0.5106, 0.5213, 0.6073], ["Ga", 0.6474, 0.8121, 0.6057], ["Ga", 0.5049, 0.0028, 0.608], ["Ga", 0.6624, 0.3295, 0.6138], ["Ga", 0.8345, 0.6659, 0.6091], ["Ga", 0.8348, 0.1682, 0.6079], ["N", 0.1635, 0.6692, 0.5923], ["N", 0.3361, 0.0062, 0.5945], ["N", 0.1644, 0.1667, 0.5954], ["N", 0.3343, 0.5017, 0.5935], ["N", 0.4945, 0.8319, 0.5924], ["N", 0.5007, 0.3419, 0.5968], ["N", 0.6781, 0.6683, 0.5903], ["N", 0.8227, 0.9923, 0.5955], ["N", 0.6692, 0.1703, 0.5941], ["N", 0.8301, 0.4959, 0.595], ["N", 0.9975, 0.8325, 0.5932], ["N", 0.005, 0.3337, 0.5937], ["Ga", 0.1677, 0.6684, 0.5502], ["Ga", 0.3347, 0.002, 0.5521], ["Ga", 0.1671, 0.1669, 0.5526], ["Ga", 0.3334, 0.4996, 0.5516], ["Ga", 0.4996, 0.8339, 0.5509], ["Ga", 0.5005, 0.3346, 0.5533], ["Ga", 0.6682, 0.6667, 0.5498], ["Ga", 0.8314, 0.9984, 0.5522], ["Ga", 0.6669, 0.1678, 0.5523], ["Ga", 0.83, 0.4991, 0.5519], ["Ga", 0.9986, 0.8326, 0.5514], ["Ga", 0.0011, 0.3317, 0.551], ["N", 0.0, 0.5, 0.5376], ["N", 0.1667, 0.8333, 0.5376], ["N", 0.0, 0.0, 0.5376], ["N", 0.1667, 0.3333, 0.5376], ["N", 0.3333, 0.6667, 0.5376], ["N", 0.3333, 0.1667, 0.5376], ["N", 0.5, 0.5, 0.5376], ["N", 0.6667, 0.8333, 0.5376], ["N", 0.5, 0.0, 0.5376], ["N", 0.6667, 0.3333, 0.5376], ["N", 0.8333, 0.6667, 0.5376], ["N", 0.8333, 0.1667, 0.5376], ["Ga", 0.0, 0.5, 0.4952], ["Ga", 0.1667, 0.8333, 0.4952], ["Ga", 0.0, 0.0, 0.4952], ["Ga", 0.1667, 0.3333, 0.4952], ["Ga", 0.3333, 0.6667, 0.4952], ["Ga", 0.3333, 0.1667, 0.4952], ["Ga", 0.5, 0.5, 0.4952], ["Ga", 0.6667, 0.8333, 0.4952], ["Ga", 0.5, 0.0, 0.4952], ["Ga", 0.6667, 0.3333, 0.4952], ["Ga", 0.8333, 0.6667, 0.4952], ["Ga", 0.8333, 0.1667, 0.4952], ["N", 0.1667, 0.6667, 0.4813], ["N", 0.3333, 1.0, 0.4813], ["N", 0.1667, 0.1667, 0.4813], ["N", 0.3333, 0.5, 0.4813], ["N", 0.5, 0.8333, 0.4813], ["N", 0.5, 0.3333, 0.4813], ["N", 0.6667, 0.6667, 0.4813], ["N", 0.8333, 1.0, 0.4813], ["N", 0.6667, 0.1667, 0.4813], ["N", 0.8333, 0.5, 0.4813], ["N", 0.0, 0.8333, 0.4813], ["N", 1.0, 0.3333, 0.4813], ["Ga", 0.1667, 0.6667, 0.4389], ["Ga", 0.3333, 1.0, 0.4389], ["Ga", 0.1667, 0.1667, 0.4389], ["Ga", 0.3333, 0.5, 0.4389], ["Ga", 0.5, 0.8333, 0.4389], ["Ga", 0.5, 0.3333, 0.4389], ["Ga", 0.6667, 0.6667, 0.4389], ["Ga", 0.8333, 1.0, 0.4389], ["Ga", 0.6667, 0.1667, 0.4389], ["Ga", 0.8333, 0.5, 0.4389], ["Ga", 0.0, 0.8333, 0.4389], ["Ga", 1.0, 0.3333, 0.4389], ["N", 0.0, 0.5, 0.4251], ["N", 0.1667, 0.8333, 0.4251], ["N", 0.0, 0.0, 0.4251], ["N", 0.1667, 0.3333, 0.4251], ["N", 0.3333, 0.6667, 0.4251], ["N", 0.3333, 0.1667, 0.4251], ["N", 0.5, 0.5, 0.4251], ["N", 0.6667, 0.8333, 0.4251], ["N", 0.5, 0.0, 0.4251], ["N", 0.6667, 0.3333, 0.4251], ["N", 0.8333, 0.6667, 0.4251], ["N", 0.8333, 0.1667, 0.4251], ["Ga", 0.0, 0.5, 0.3827], ["Ga", 0.1667, 0.8333, 0.3827], ["Ga", 0.0, 0.0, 0.3827], ["Ga", 0.1667, 0.3333, 0.3827], ["Ga", 0.3333, 0.6667, 0.3827], ["Ga", 0.3333, 0.1667, 0.3827], ["Ga", 0.5, 0.5, 0.3827], ["Ga", 0.6667, 0.8333, 0.3827], ["Ga", 0.5, 0.0, 0.3827], ["Ga", 0.6667, 0.3333, 0.3827], ["Ga", 0.8333, 0.6667, 0.3827], ["Ga", 0.8333, 0.1667, 0.3827], ["N", 0.1667, 0.6667, 0.3688], ["N", 0.3333, 1.0, 0.3688], ["N", 0.1667, 0.1667, 0.3688], ["N", 0.3333, 0.5, 0.3688], ["N", 0.5, 0.8333, 0.3688], ["N", 0.5, 0.3333, 0.3688], ["N", 0.6667, 0.6667, 0.3688], ["N", 0.8333, 1.0, 0.3688], ["N", 0.6667, 0.1667, 0.3688], ["N", 0.8333, 0.5, 0.3688], ["N", 0.0, 0.8333, 0.3688], ["N", 1.0, 0.3333, 0.3688], ["H", 0.3333, 1.0, 0.3467], ["H", 0.1667, 0.1667, 0.3467], ["H", 0.3333, 0.5, 0.3467], ["H", 0.5, 0.8333, 0.3467], ["H", 0.6667, 0.6667, 0.3467], ["H", 0.6667, 0.1667, 0.3467], ["H", 0.8333, 0.5, 0.3467], ["H", 0.0, 0.8333, 0.3467], ["H", 1.0, 0.3333, 0.3467], ["Ga", 0.9986, 0.4991, 0.9988], ["Ga", 0.1663, 0.8303, 0.0084], ["Ga", 0.0002, 0.9995, 0.9989], ["Ga", 0.1675, 0.3356, 0.001], ["Ga", 0.34, 0.6694, 0.0002], ["Ga", 0.3269, 0.1585, 0.9997], ["Ga", 0.5005, 0.4996, 0.0064], ["Ga", 0.6686, 0.839, 0.9958], ["Ga", 0.4987, 0.9944, 0.9989], ["Ga", 0.6629, 0.3354, 0.9989], ["Ga", 0.8348, 0.6676, 0.9976], ["Ga", 0.8434, 0.1692, 0.9982], ["N", 0.1698, 0.6648, 0.0146], ["N", 0.335, 0.9976, 0.0151], ["N", 0.1653, 0.1659, 0.014], ["N", 0.335, 0.501, 0.0151], ["N", 0.5042, 0.8333, 0.0142], ["N", 0.4938, 0.3285, 0.0144], ["N", 0.6684, 0.6696, 0.0122], ["N", 0.8342, 0.9987, 0.0133], ["N", 0.6689, 0.1677, 0.0112], ["N", 0.8315, 0.5014, 0.0134], ["N", 0.9995, 0.8329, 0.014], ["N", 0.0011, 0.3356, 0.0146], ["Ga", 0.1669, 0.6641, 0.0569], ["Ga", 0.3358, 0.0014, 0.0572], ["Ga", 0.166, 0.1664, 0.0559], ["Ga", 0.3322, 0.4998, 0.0571], ["Ga", 0.5014, 0.8336, 0.0557], ["Ga", 0.4994, 0.3315, 0.0567], ["Ga", 0.6687, 0.6697, 0.0557], ["Ga", 0.8329, 0.9999, 0.0553], ["Ga", 0.6679, 0.1669, 0.0547], ["Ga", 0.8333, 0.5003, 0.0554], ["Ga", 0.9978, 0.8336, 0.0567], ["Ga", 0.9992, 0.333, 0.0561], ["N", 0.0, 0.5, 0.0701], ["N", 0.1667, 0.8333, 0.0701], ["N", 0.0, 0.0, 0.0701], ["N", 0.1667, 0.3333, 0.0701], ["N", 0.3333, 0.6667, 0.0701], ["N", 0.3333, 0.1667, 0.0701], ["N", 0.5, 0.5, 0.0701], ["N", 0.6667, 0.8333, 0.0701], ["N", 0.5, 0.0, 0.0701], ["N", 0.6667, 0.3333, 0.0701], ["N", 0.8333, 0.6667, 0.0701], ["N", 0.8333, 0.1667, 0.0701], ["Ga", 0.0, 0.5, 0.1125], ["Ga", 0.1667, 0.8333, 0.1125], ["Ga", 0.0, 0.0, 0.1125], ["Ga", 0.1667, 0.3333, 0.1125], ["Ga", 0.3333, 0.6667, 0.1125], ["Ga", 0.3333, 0.1667, 0.1125], ["Ga", 0.5, 0.5, 0.1125], ["Ga", 0.6667, 0.8333, 0.1125], ["Ga", 0.5, 0.0, 0.1125], ["Ga", 0.6667, 0.3333, 0.1125], ["Ga", 0.8333, 0.6667, 0.1125], ["Ga", 0.8333, 0.1667, 0.1125], ["N", 0.1667, 0.6667, 0.1264], ["N", 0.3333, 1.0, 0.1264], ["N", 0.1667, 0.1667, 0.1264], ["N", 0.3333, 0.5, 0.1264], ["N", 0.5, 0.8333, 0.1264], ["N", 0.5, 0.3333, 0.1264], ["N", 0.6667, 0.6667, 0.1264], ["N", 0.8333, 1.0, 0.1264], ["N", 0.6667, 0.1667, 0.1264], ["N", 0.8333, 0.5, 0.1264], ["N", 0.0, 0.8333, 0.1264], ["N", 1.0, 0.3333, 0.1264], ["Ga", 0.1667, 0.6667, 0.1688], ["Ga", 0.3333, 1.0, 0.1688], ["Ga", 0.1667, 0.1667, 0.1688], ["Ga", 0.3333, 0.5, 0.1688], ["Ga", 0.5, 0.8333, 0.1688], ["Ga", 0.5, 0.3333, 0.1688], ["Ga", 0.6667, 0.6667, 0.1688], ["Ga", 0.8333, 1.0, 0.1688], ["Ga", 0.6667, 0.1667, 0.1688], ["Ga", 0.8333, 0.5, 0.1688], ["Ga", 0.0, 0.8333, 0.1688], ["Ga", 1.0, 0.3333, 0.1688], ["N", 0.0, 0.5, 0.1826], ["N", 0.1667, 0.8333, 0.1826], ["N", 0.0, 0.0, 0.1826], ["N", 0.1667, 0.3333, 0.1826], ["N", 0.3333, 0.6667, 0.1826], ["N", 0.3333, 0.1667, 0.1826], ["N", 0.5, 0.5, 0.1826], ["N", 0.6667, 0.8333, 0.1826], ["N", 0.5, 0.0, 0.1826], ["N", 0.6667, 0.3333, 0.1826], ["N", 0.8333, 0.6667, 0.1826], ["N", 0.8333, 0.1667, 0.1826], ["Ga", 0.0, 0.5, 0.225], ["Ga", 0.1667, 0.8333, 0.225], ["Ga", 0.0, 0.0, 0.225], ["Ga", 0.1667, 0.3333, 0.225], ["Ga", 0.3333, 0.6667, 0.225], ["Ga", 0.3333, 0.1667, 0.225], ["Ga", 0.5, 0.5, 0.225], ["Ga", 0.6667, 0.8333, 0.225], ["Ga", 0.5, 0.0, 0.225], ["Ga", 0.6667, 0.3333, 0.225], ["Ga", 0.8333, 0.6667, 0.225], ["Ga", 0.8333, 0.1667, 0.225], ["N", 0.1667, 0.6667, 0.2389], ["N", 0.3333, 1.0, 0.2389], ["N", 0.1667, 0.1667, 0.2389], ["N", 0.3333, 0.5, 0.2389], ["N", 0.5, 0.8333, 0.2389], ["N", 0.5, 0.3333, 0.2389], ["N", 0.6667, 0.6667, 0.2389], ["N", 0.8333, 1.0, 0.2389], ["N", 0.6667, 0.1667, 0.2389], ["N", 0.8333, 0.5, 0.2389], ["N", 0.0, 0.8333, 0.2389], ["N", 1.0, 0.3333, 0.2389], ["H", 0.3333, 1.0, 0.261], ["H", 0.1667, 0.1667, 0.261], ["H", 0.3333, 0.5, 0.261], ["H", 0.5, 0.8333, 0.261], ["H", 0.6667, 0.6667, 0.261], ["H", 0.6667, 0.1667, 0.261], ["H", 0.8333, 0.5, 0.261], ["H", 0.0, 0.8333, 0.261], ["H", 1.0, 0.3333, 0.261], ["N", 0.5169, 0.9849, 0.6483], ["Y", 0.5104, 0.7144, 0.9245], ["Hf", 0.4749, 0.2337, 0.6942], ["O", 0.936, 0.0262, 0.9069], ["Y", 0.8232, 0.4814, 0.9337], ["O", 0.0972, 0.8954, 0.9097], ["O", 0.8907, 0.2757, 0.7897], ["Hf", 0.295, 0.9458, 0.8247], ["O", 0.6377, 0.2192, 0.7068], ["O", 0.669, 0.8538, 0.9565], ["Y", 0.4503, 0.2956, 0.9314], ["O", 0.1959, 0.3649, 0.6495], ["N", 0.0997, 0.8842, 0.8447], ["O", 0.8516, 0.7591, 0.7078], ["Y", 0.4314, 0.8062, 0.783], ["O", 0.952, 0.9934, 0.8054], ["O", 0.265, 0.2612, 0.8488], ["O", 0.1021, 0.1072, 0.6983], ["O", 0.4481, 0.4981, 0.926], ["Hf", 0.9608, 0.7034, 0.7533], ["Hf", 0.1415, 0.1361, 0.7425], ["O", 0.796, 0.5331, 0.7319], ["N", 0.3663, 0.5814, 0.8025], ["N", 0.7439, 0.2841, 0.8436], ["Y", 0.1434, 0.577, 0.7212], ["O", 0.3102, 0.6482, 0.7508], ["Hf", 0.3021, 0.6249, 0.8402], ["O", 0.2236, 0.2052, 0.9117], ["O", 0.1734, 0.3506, 0.9619], ["Y", 0.0414, 0.2664, 0.6838], ["O", 0.1086, 0.374, 0.9082], ["Y", 0.5901, 0.6195, 0.802], ["N", 0.2181, 0.4103, 0.7159], ["N", 0.8016, 0.7451, 0.7726], ["Hf", 0.6893, 0.1361, 0.6705], ["N", 0.5446, 0.3757, 0.8805], ["Hf", 0.1687, 0.5329, 0.9382], ["O", 0.4768, 0.9637, 0.9602], ["O", 0.355, 0.7394, 0.6965], ["Y", 0.6771, 0.0796, 0.9333], ["O", 0.8643, 0.1934, 0.6471], ["O", 0.4057, 0.0857, 0.8596], ["N", 0.4201, 0.1363, 0.8041], ["Hf", 0.333, 0.8473, 0.665], ["O", 0.6368, 0.3658, 0.961], ["Hf", 0.4655, 0.282, 0.773], ["O", 0.0975, 0.9446, 0.7539], ["Y", 0.7858, 0.497, 0.6814], ["N", 0.2368, 0.2768, 0.7759], ["Y", 0.3173, 0.4097, 0.8864], ["Y", 0.1009, 0.0655, 0.8727], ["Hf", 0.2876, 0.9493, 0.7416], ["O", 0.8164, 0.6555, 0.6484], ["O", 0.5431, 0.4155, 0.8107], ["O", 0.3196, 0.1678, 0.6516], ["Y", 0.6164, 0.87, 0.8534], ["O", 0.6195, 0.0029, 0.8886], ["O", 0.4834, 0.1248, 0.9166], ["Hf", 0.4433, 0.2705, 0.8408], ["O", 0.6542, 0.295, 0.7708], ["O", 0.6123, 0.7927, 0.7528], ["Hf", 0.7992, 0.9359, 0.7735], ["O", 0.8482, 0.6913, 0.9584], ["O", 0.9396, 0.4021, 0.6978], ["N", 0.78, 0.2886, 0.9083], ["N", 0.0831, 0.53, 0.8484], ["N", 0.3633, 0.1695, 0.7346], ["Hf", 0.0521, 0.1771, 0.9361], ["Hf", 0.897, 0.83, 0.9251], ["O", 0.2908, 0.6658, 0.6446], ["Y", 0.3811, 0.5593, 0.6749], ["O", 0.3112, 0.9891, 0.6925], ["O", 0.9848, 0.9757, 0.6472], ["N", 0.8621, 0.6406, 0.8979], ["Y", 0.7705, 0.8203, 0.6728], ["O", 0.9724, 0.6762, 0.7976], ["Hf", 0.1561, 0.0089, 0.6698], ["O", 0.511, 0.4937, 0.7576], ["Hf", 0.6818, 0.603, 0.8778], ["O", 0.1641, 0.8474, 0.646], ["Hf", 0.6163, 0.2043, 0.8799], ["N", 0.3903, 0.8314, 0.8342], ["O", 0.5666, 0.4368, 0.6987], ["Hf", 0.3186, 0.4725, 0.7577], ["N", 0.6551, 0.3068, 0.6539], ["Y", 0.9327, 0.4728, 0.8103], ["O", 0.3167, 0.1213, 0.9615], ["O", 0.2662, 0.868, 0.7827], ["Hf", 0.6692, 0.6346, 0.7303], ["Hf", 0.9259, 0.809, 0.8173], ["O", 0.5526, 0.6675, 0.6372], ["O", 0.9487, 0.1066, 0.7527], ["Y", 0.3041, 0.9495, 0.9324], ["Y", 0.0758, 0.7193, 0.8792], ["O", 0.2208, 0.7097, 0.9139], ["O", 0.7077, 0.7634, 0.9036], ["N", 0.6646, 0.9423, 0.8042], ["N", 0.4479, 0.6363, 0.8709], ["Y", 0.9418, 0.3198, 0.8726], ["O", 0.3444, 0.6506, 0.9612], ["N", 0.7443, 0.7151, 0.8404], ["O", 0.4709, 0.9478, 0.7426], ["N", 0.5765, 0.691, 0.6991], ["Y", 0.6607, 0.1526, 0.8047], ["Y", 0.8195, 0.3344, 0.7417], ["O", 0.1264, 0.7663, 0.724], ["O", 0.9974, 0.5276, 0.7585], ["O", 0.8747, 0.1671, 0.9589], ["O", 0.0083, 0.9995, 0.9593], ["Y", 0.051, 0.2182, 0.8064], ["Hf", 0.5521, 0.8506, 0.7168], ["N", 0.7211, 0.9985, 0.6955], ["O", 0.9967, 0.1787, 0.8528], ["N", 0.0094, 0.5183, 0.9592]]}, "definitions": "The barrier for holes is the channel's valence edge less the insulator's, and that for electrons is the insulator's conduction edge less the channel's. By our own rule, the glass's valence edge passes over one filled level for every 20 anions, which in oxides usually puts it 0.2 to 0.7 eV under the highest, and with nitrogen can put it further. Its conduction edge passes over up to as many empty levels that are spread over fewer than ten atoms.", "run_times": ["r²SCAN and HSE06 on the channel's crystal (4 atoms): 11 s on 16 vCPUs (Intel Xeon).", "melt, quench and vibrations of the glass with PET-MAD, 6 runs (101 atoms): 1,711 to 2,421 s each on 4 vCPUs (AMD EPYC).", "r²SCAN relaxation of the glass in the DFT code, 6 runs (101 atoms): 161 to 929 s each on 16 vCPUs (AMD EPYC, Intel Xeon).", "levels of the glass in the DFT code, once with HSE06 and twice with dielectric-dependent PBE0, 6 runs (101 atoms): 604 to 1,437 s each on 16 vCPUs (AMD EPYC, Intel Xeon).", "melt and quench of the insulator on the channel with PET-MAD, 10 runs (282 atoms): 1,095 to 2,235 s each on 16 vCPUs (AMD EPYC, Intel Xeon).", "r²SCAN relaxation of the stack in the DFT code, 10 runs (372 atoms): 443 to 841 s each on 16 vCPUs (AMD EPYC, Intel Xeon)."]}